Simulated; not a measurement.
{"formula": "SrLaMnNbO6", "space_group": "Pc", "property": "infrared spectrum", "method": {"name": "r²SCAN+U (U = 1.7 eV on Mn), from the harmonic vibrations at Γ and the Born charges, with those charges from Berry phases, and with the electronic permittivity in HSE06", "program": "dft", "known_error": "In our tests of r²SCAN on 200 measured infrared and Raman lines of 41 crystals, half of the frequencies were within 1.6% and nine in ten within 7%, soft ones worst, but no intensity was compared with a measurement; none of those tests was on a magnet."}, "notes": ["In our tests HSE06's electronic permittivity was 5% below the measured one in MnO, and 7 to 25% below PBEsol+U's in four oxides.", "By symmetry, the optical modes are 28A′ + 29A″, seen in both Raman and infrared spectra.", "Only a few kinds of bond are examined in naming a mode's motion, so it may also stretch others.", "The magnetic order has less symmetry than the atoms, and the modes are averaged over its domains, so any splitting that it causes is left out.", "The lines are at their harmonic, transverse frequencies. Stability away from Γ wasn't calculated. Intensities are areas, averaged over directions and for a mole of the formula as it's written. A relative one has the largest as 100. Brackets give the direction of the field that is absorbed. Only the main shares of the kinetic energy are given.", "The remaining notes are on the crystal's structure and ground state.", "In our tests on oxides of divalent Mn or Ni, the gap in r²SCAN with a U was mostly too narrow, by up to 1.8 eV.", "r²SCAN+U can choose the wrong magnetic order, or give one to a crystal that really has none."], "structure": {"cell": {"a": 5.677, "b": 5.791, "c": 9.856, "beta": 125.14}, "sites": [["Sr", "2a", 0, 0.213, 0], ["La", "2a", 0.4795, 0.298, 0.4974], ["Mn", "2a", 0.2411, 0.2454, 0.7497], ["Nb", "2a", 0.7423, 0.2465, 0.2502], ["O", "2a", 0.0763, 0.0562, 0.2983], ["O", "2a", 0.4302, 0.4509, 0.2134], ["O", "2a", 0.5091, 0.0391, 0.7026], ["O", "2a", 0.5792, 0.2791, 0.0122], ["O", "2a", 0.8869, 0.2251, 0.4903], ["O", "2a", 0.994, 0.4798, 0.7977]], "relaxed_in": "r²SCAN+U (U = 1.7 eV on Mn)", "starting_structure": "a calculated one from the Materials Project"}, "values": {"infrared_active_lines": 57, "strongest_line_cm-1": 329, "its_intensity_km_per_mol": 1250, "total_intensity_km_per_mol": 11288, "highest_polar_longitudinal_frequency_cm-1": 734, "lines": [{"frequency_cm-1": 82, "symmetry": "A″ (∥ b)", "relative_intensity": 0, "raman_active": true, "kinetic_energy": "La 42%, Sr 26%, Nb 21%"}, {"frequency_cm-1": 87, "symmetry": "A′ (⊥ b)", "relative_intensity": 1, "raman_active": true, "kinetic_energy": "La 76%"}, {"frequency_cm-1": 94, "symmetry": "A″ (∥ b)", "relative_intensity": 0, "raman_active": true, "kinetic_energy": "La 70%, Sr 19%"}, {"frequency_cm-1": 105, "symmetry": "A′ (⊥ b)", "relative_intensity": 3, "raman_active": true, "kinetic_energy": "Sr 75%"}, {"frequency_cm-1": 113, "symmetry": "A′ (⊥ b)", "relative_intensity": 11, "raman_active": true, "kinetic_energy": "O 47%, La 37%"}, {"frequency_cm-1": 115, "symmetry": "A″ (∥ b)", "relative_intensity": 3, "raman_active": true, "kinetic_energy": "Sr 74%, La 15%"}, {"frequency_cm-1": 126, "symmetry": "A′ (⊥ b)", "relative_intensity": 16, "raman_active": true, "kinetic_energy": "La 45%, O 23%, Sr 19%"}, {"frequency_cm-1": 136, "symmetry": "A′ (⊥ b)", "relative_intensity": 10, "raman_active": true, "kinetic_energy": "Sr 29%, Mn 24%, O 22%"}, {"frequency_cm-1": 139, "symmetry": "A″ (∥ b)", "relative_intensity": 0, "raman_active": true, "kinetic_energy": "Mn 32%, Sr 25%, O 19%"}, {"frequency_cm-1": 143, "symmetry": "A′ (⊥ b)", "relative_intensity": 21, "raman_active": true, "kinetic_energy": "Sr 37%, Mn 25%, O 16%"}, {"frequency_cm-1": 143, "symmetry": "A″ (∥ b)", "relative_intensity": 7, "raman_active": true, "kinetic_energy": "La 49%, Sr 23%"}, {"frequency_cm-1": 150, "symmetry": "A″ (∥ b)", "relative_intensity": 14, "raman_active": true, "kinetic_energy": "O 37%, La 20%, Nb 18%"}, {"frequency_cm-1": 157, "symmetry": "A″ (∥ b)", "relative_intensity": 11, "raman_active": true, "kinetic_energy": "Mn 34%, Nb 23%, La 21%"}, {"frequency_cm-1": 158, "symmetry": "A′ (⊥ b)", "relative_intensity": 30, "raman_active": true, "kinetic_energy": "O 33%, Sr 31%"}, {"frequency_cm-1": 163, "symmetry": "A″ (∥ b)", "relative_intensity": 12, "raman_active": true, "kinetic_energy": "Sr 64%, O 17%"}, {"frequency_cm-1": 165, "symmetry": "A″ (∥ b)", "relative_intensity": 0, "raman_active": true, "kinetic_energy": "O 73%"}, {"frequency_cm-1": 181, "symmetry": "A″ (∥ b)", "relative_intensity": 14, "raman_active": true, "kinetic_energy": "O 54%, Mn 29%"}, {"frequency_cm-1": 184, "symmetry": "A′ (⊥ b)", "relative_intensity": 6, "raman_active": true, "kinetic_energy": "O 47%, Sr 25%, La 21%"}, {"frequency_cm-1": 194, "symmetry": "A″ (∥ b)", "relative_intensity": 24, "raman_active": true, "kinetic_energy": "O 75%, Mn 20%"}, {"frequency_cm-1": 197, "symmetry": "A′ (⊥ b)", "relative_intensity": 69, "raman_active": true, "kinetic_energy": "Mn 59%, O 35%"}, {"frequency_cm-1": 205, "symmetry": "A″ (∥ b)", "relative_intensity": 14, "raman_active": true, "kinetic_energy": "O 54%, Mn 33%"}, {"frequency_cm-1": 207, "symmetry": "A′ (⊥ b)", "relative_intensity": 45, "raman_active": true, "kinetic_energy": "Mn 58%, O 30%"}, {"frequency_cm-1": 216, "symmetry": "A′ (⊥ b)", "relative_intensity": 22, "raman_active": true, "kinetic_energy": "Mn 42%, O 31%, Nb 19%"}, {"frequency_cm-1": 220, "symmetry": "A″ (∥ b)", "relative_intensity": 30, "raman_active": true, "kinetic_energy": "Mn 52%, O 41%"}, {"frequency_cm-1": 233, "symmetry": "A′ (⊥ b)", "relative_intensity": 2, "raman_active": true, "kinetic_energy": "O 92%"}, {"frequency_cm-1": 252, "symmetry": "A″ (∥ b)", "relative_intensity": 0, "raman_active": true, "kinetic_energy": "O 68%, Nb 18%"}, {"frequency_cm-1": 263, "symmetry": "A″ (∥ b)", "relative_intensity": 0, "raman_active": true, "kinetic_energy": "O 76%"}, {"frequency_cm-1": 264, "symmetry": "A′ (⊥ b)", "relative_intensity": 4, "raman_active": true, "kinetic_energy": "O 88%"}, {"frequency_cm-1": 269, "symmetry": "A″ (∥ b)", "relative_intensity": 2, "raman_active": true, "kinetic_energy": "O 76%"}, {"frequency_cm-1": 274, "symmetry": "A′ (⊥ b)", "relative_intensity": 0, "raman_active": true, "kinetic_energy": "O 64%, Nb 24%"}, {"frequency_cm-1": 284, "symmetry": "A′ (⊥ b)", "relative_intensity": 5, "raman_active": true, "kinetic_energy": "O 93%"}, {"frequency_cm-1": 295, "symmetry": "A″ (∥ b)", "relative_intensity": 3, "raman_active": true, "kinetic_energy": "O 71%, Nb 18%"}, {"frequency_cm-1": 316, "symmetry": "A′ (⊥ b)", "relative_intensity": 39, "raman_active": true, "kinetic_energy": "Nb 46%, O 34%"}, {"frequency_cm-1": 316, "symmetry": "A″ (∥ b)", "relative_intensity": 71, "raman_active": true, "kinetic_energy": "O 47%, Nb 46%"}, {"frequency_cm-1": 323, "symmetry": "A′ (⊥ b)", "relative_intensity": 61, "raman_active": true, "kinetic_energy": "O 70%, Nb 25%"}, {"frequency_cm-1": 329, "symmetry": "A′ (⊥ b)", "relative_intensity": 100, "raman_active": true, "kinetic_energy": "O 63%, Nb 32%"}, {"frequency_cm-1": 355, "symmetry": "A′ (⊥ b)", "relative_intensity": 9, "raman_active": true, "kinetic_energy": "O 91%"}, {"frequency_cm-1": 372, "symmetry": "A″ (∥ b)", "relative_intensity": 5, "raman_active": true, "kinetic_energy": "O 89%"}, {"frequency_cm-1": 380, "symmetry": "A″ (∥ b)", "relative_intensity": 6, "raman_active": true, "kinetic_energy": "O 76%, Nb 17%"}, {"frequency_cm-1": 403, "symmetry": "A′ (⊥ b)", "relative_intensity": 0, "raman_active": true, "kinetic_energy": "O 87%"}, {"frequency_cm-1": 412, "symmetry": "A″ (∥ b)", "relative_intensity": 3, "raman_active": true, "kinetic_energy": "O 99%"}, {"frequency_cm-1": 415, "symmetry": "A′ (⊥ b)", "relative_intensity": 1, "raman_active": true, "kinetic_energy": "O 98%"}, {"frequency_cm-1": 420, "symmetry": "A′ (⊥ b)", "relative_intensity": 2, "raman_active": true, "kinetic_energy": "O 100%"}, {"frequency_cm-1": 430, "symmetry": "A″ (∥ b)", "relative_intensity": 1, "raman_active": true, "kinetic_energy": "O 92%"}, {"frequency_cm-1": 465, "symmetry": "A″ (∥ b)", "relative_intensity": 0, "raman_active": true, "kinetic_energy": "O 99%"}, {"frequency_cm-1": 493, "symmetry": "A′ (⊥ b)", "relative_intensity": 9, "raman_active": true, "kinetic_energy": "O 100%", "motion": "stretches Nb–O"}, {"frequency_cm-1": 496, "symmetry": "A′ (⊥ b)", "relative_intensity": 4, "raman_active": true, "kinetic_energy": "O 93%", "motion": "stretches Nb–O"}, {"frequency_cm-1": 502, "symmetry": "A″ (∥ b)", "relative_intensity": 37, "raman_active": true, "kinetic_energy": "O 98%", "motion": "stretches Nb–O"}, {"frequency_cm-1": 504, "symmetry": "A′ (⊥ b)", "relative_intensity": 4, "raman_active": true, "kinetic_energy": "O 99%", "motion": "stretches Nb–O"}, {"frequency_cm-1": 508, "symmetry": "A″ (∥ b)", "relative_intensity": 29, "raman_active": true, "kinetic_energy": "O 95%", "motion": "stretches Nb–O"}, {"frequency_cm-1": 525, "symmetry": "A″ (∥ b)", "relative_intensity": 11, "raman_active": true, "kinetic_energy": "O 94%", "motion": "stretches Nb–O"}, {"frequency_cm-1": 527, "symmetry": "A′ (⊥ b)", "relative_intensity": 61, "raman_active": true, "kinetic_energy": "O 96%", "motion": "stretches Nb–O"}, {"frequency_cm-1": 533, "symmetry": "A′ (⊥ b)", "relative_intensity": 64, "raman_active": true, "kinetic_energy": "O 95%", "motion": "stretches Nb–O"}, {"frequency_cm-1": 551, "symmetry": "A″ (∥ b)", "relative_intensity": 2, "raman_active": true, "kinetic_energy": "O 83%, Nb 15%", "motion": "stretches Nb–O"}, {"frequency_cm-1": 641, "symmetry": "A″ (∥ b)", "relative_intensity": 0, "raman_active": true, "kinetic_energy": "O 98%", "motion": "stretches Nb–O"}, {"frequency_cm-1": 719, "symmetry": "A″ (∥ b)", "relative_intensity": 0, "raman_active": true, "kinetic_energy": "O 100%", "motion": "stretches Nb–O"}, {"frequency_cm-1": 731, "symmetry": "A′ (⊥ b)", "relative_intensity": 0, "raman_active": true, "kinetic_energy": "O 100%", "motion": "stretches Nb–O"}]}, "ground_state": {"method": "r²SCAN+U", "program": "dft", "energy_above_hull_meV_per_atom": 0, "magnetic_order": "antiferromagnetic"}, "notes_on_the_results": {"notes": ["The Born charges, as means over directions and each element's atoms, are 2.52 for Sr, 4.25 for La, 2.75 for Mn, 6.59 for Nb and −2.69 for O. A line's dipole needn't follow from the mean Born charges, since their principal values run from −4.28 to −1.66 for O."]}, "run_times": {"this_property": ["r²SCAN+U finite-difference Γ-point phonons with their ground state (40 atoms, 32 k-points, spin-polarised): 2.0 h on 16 vCPUs (AMD EPYC).", "r²SCAN+U single point with Berry-phase polarisation, 121 runs (40 atoms, 45 k-points, spin-polarised): 43 to 83 s each on 16 vCPUs (AMD EPYC), summing to 2.2 h.", "HSE06 single point (40 atoms, 9 k-points, spin-polarised): 89 s on 16 vCPUs (AMD EPYC).", "HSE06 DFPT permittivity and Born charges with their ground state (40 atoms, 9 k-points, further k-points of its own for the field's response, spin-polarised): 17 min on 32 vCPUs (AMD EPYC).", "Together these used 78 vCPU-hours."]}}